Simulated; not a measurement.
{"formula": "La2O2Se", "space_group": "P-3m1", "property": "point defect", "of": {"defect": "F on Se's site"}, "method": {"name": "HSE06 supercell at one k-point, with the atoms held where r²SCAN left them after a search in PBEsol, and corrected for its size", "program": "VASP 6.6.1, with our DFT code for the band gap and the permittivities, and pydefect 0.10.1 for the correction", "known_error": "Twenty donors' levels were 0.13 eV from measured ones on average, but the eight deeper than 0.1 eV were 0.3 off and the worst 1.2."}, "notes": ["Charges from +1 to −1 were calculated, in a supercell of 50 atoms whose images lie 10.1 Å apart. There, at one mean-value k-point, away from Γ, VASP relaxed twelve defect structures with PBEsol, and then, with r²SCAN, the best at each charge that the defect held. A relaxation stops, often at its first step in the second functional, once it is predicted to gain under 4 meV more in the first or 8 meV in the second, and that gain is counted. One that runs out of steps may have up to 50 meV left. The size correction (after Kumagai and Oba) uses a static permittivity of 15.7 to 16.2 by axis.", "Only the nearest neighbours are listed, so longer bonds may be left out.", "The remaining notes are on the crystal's structure and ground state.", "The gap in r²SCAN is typically 20 to 30% too narrow, by our tests."], "caution": "Some of these results are doubtful; see the notes after them.", "structure": {"cell": {"a": 4.093, "c": 7.172}, "sites": [["La", "2d", "1/3", "2/3", 0.2885], ["O", "2d", "1/3", "2/3", 0.6236], ["Se", "1a", 0, 0, 0]], "relaxed_in": "r²SCAN", "starting_structure": "a measured one from the Crystallography Open Database"}, "values": {"host_band_gap_eV": 3.38, "stable_charges": [1, 0], "further_charges_may_be_stable": true, "transition_levels": [{"charges": "+1/0", "above_valence_band_eV": null, "below_conduction_band_eV": null}]}, "ground_state": {"method": "r²SCAN", "program": "our DFT code", "energy_above_hull_meV_per_atom": 0, "magnetic_order": "none"}, "notes_on_the_results": {"notes": ["VASP then ran HSE06 on three of the defect's structures and on the perfect cell, with the atoms held. Those are the states that were stable in r²SCAN or might become so, and the hybrid hasn't tested any other charge. The valence-band top is the perfect cell's highest level, moved by r²SCAN's step from its k-point to the true top, and the gap of 3.4 eV is HSE06's by our DFT code.", "A carrier that is widely spread in r²SCAN isn't shown to be localised in the hybrid. In so small a cell its exchange with itself and the size correction then make its level too deep, so that isn't settled.", "As the Fermi level rises through the gap, the defect's charge goes from +1 to 0. (+1/0) isn't settled, and came out 3.08 eV above the valence-band top and 0.31 eV below the conduction-band bottom. No negative state was found to be stable in the gap (though the crossing (0/−1) lies only 0.08 eV inside the conduction band).", "Counting from the valence-band top, the study from r²SCAN's energies, in the same gap, has (+1/0) not settled.", "At a charge of +1, it has 3 La at 2.56 Å and 3 O at 2.95 to 2.97 Å, where Se had 6 La at 3.14 Å and 6 O at 3.59 Å (of which 3 La are now 3.96 Å away and 3 O are now 4.30 to 4.33 Å away), and lies 1.0 Å off the site. At a charge of 0, with one unpaired electron and 69% of the atoms' spin on six La, it has 3 La at 2.55 Å and 3 O at 2.90 to 2.96 Å, where Se had 6 La at 3.14 Å and 6 O at 3.59 Å (of which 3 La are now 4.00 to 4.05 Å away and 3 O are now 4.33 to 4.38 Å away), and lies 1.0 Å off the site.", "At a charge of 0 the structure wasn't relaxed in the hybrid, and may spread the electron too far in so polar a crystal, so its level may be deeper.", "Much of the conduction-band bottom lies on La, whose 4f levels r²SCAN misplaces, so the defect's levels are less sure than usual. At a charge of −1 the extra electrons spread widely from each of the search's usual starting structures that settled in PBEsol, whose conduction band lies too low. So four distorted starting structures were relaxed again at a k-point where that band lies 0.10 eV higher. None gave a settled structure with those electrons localised in the gap. A DX centre isn't ruled out.", "HSE06 often makes so wide a gap too narrow, by a few tenths of an eV or, in the widest, by over 2 eV, so levels may lie further from one edge or both than is given, and one just inside the true gap may be missed."]}, "run_times": {"this_property": ["Our DFT code, r²SCAN single point (5 atoms, 144 k-points): 4 s on 4 vCPUs (Intel Xeon 6975P-C).", "Our DFT code, HSE06 single point (5 atoms, 144 k-points): 18 s on 16 vCPUs (AMD EPYC).", "Our DFT code, r²SCAN single point with band energies (5 atoms, 196 k-points, bands at 4 k-points): 6 s on 4 vCPUs (Intel Xeon Platinum 8375C).", "Our DFT code, r²SCAN DFPT Γ-point phonons, permittivity and Born charges with their ground state (5 atoms, 196 k-points, further k-points of its own for the field's response): 12 s on 16 vCPUs (AMD EPYC).", "pydefect, finite-size charge corrections, 18 runs: 2 to 4 s each on 4 vCPUs, summing to 43 s.", "Its runs, timed or not, include those on the perfect crystal, and the semilocal search for the defect's structures."]}}